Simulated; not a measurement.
{"what": "Decomposition of CH2CNCCH in the gas", "formula": "C4H3N", "about": "The first step by which one uncharged molecule falls into two, in the gas, which competes with atomic layer deposition. Routes of several steps, chains of radicals, reactions between molecules and those on surfaces weren't searched, and any of them can be far faster. The molecule is a precursor, a co-reactant or a possible by-product of a cycle that deposits a conductor, and may never have been made. Formulas show which atoms are joined, and no multiple bonds.", "method": {"program": "The DFT code, in Gaussian basis sets, with all electrons and scalar relativity (X2C), but for the values that are marked as in plane waves.", "search": "The learned potential OrbMol-v2 searched each species' shapes, conformers and spins. It also ranked the breaking of every bond outside a ring, and the usual eliminations, in which an atom or group moves through a ring of up to six to another that then leaves. It sought the saddles of up to six with low products. DFT followed the loss of each ligand from a metal, and what the potential found likeliest of the rest. Retro-ene steps, those that break two bonds of a ring, and most within one alkyl group weren't searched.", "structures": "The lowest few forms of each low spin, and the saddles, were relaxed in PBE0-D3(BJ), which also gave the harmonic vibrations. That used x2c-TZVPPall on C and H, and the energies' basis on other atoms.", "energies": "Single points on those structures, each with a search for lower electronic states, in x2c-TZVPPall (quadruple zeta from K on) with added diffuse functions, and with no counterpoise correction. Open shells are unrestricted, and so is a singlet where that lowers it. Each species has the spin that is lowest in ωB97M-V, which is the main method, and a saddle has the molecule's. ωB97M(2) is a double hybrid, which can fail badly for a partly filled d shell.", "CCSD(T)": "On restricted Hartree–Fock orbitals, in x2c-TZVPPall, plus MP2's change on going to x2c-QZVPPall with added diffuse functions. Hf to Hg instead have cc-pwCVTZ-PP and cc-pwCVQZ-PP, with core potentials. The valence is correlated, with any shells just under it. It isn't extrapolated to a complete basis.", "plane_waves": "Four functionals that are used on metals' surfaces are shown for comparison, and enter no rate. They are PAW single points on the same structures and spins, with 10 Å or more between periodic images, and cutoffs centred on 510 or 570 eV. RPBE has no dispersion, and optB88-vdW is close kin to rev-vdW-DF2, so their agreement shows little.", "thermal_terms": "An ideal gas of rigid rotors with unscaled harmonic vibrations, in one conformer. The entropy of modes under about 100 cm⁻¹ is damped by Grimme's formula. All the methods share these terms, and the spin–orbit shift.", "charges_and_bond_orders": "Intrinsic charges come from the DFT code's own form of intrinsic atomic orbitals, and bond orders are Wiberg–Mayer indices in similar orbitals.", "rates": "A channel with a saddle has transition-state theory's rate, with no tunnelling. One without is a rough ceiling, as no path was calculated: the equilibrium constant, times the rate at which its products would rejoin at every collision of hard spheres 5 Å across. That ceiling and kT/h cap every channel. A barrier to rejoining, a change of spin or the need to line up can make the real rate lower by powers of ten. Each is then slowed to 100 Pa of N2 by Lindemann and Hinshelwood's formula, with strong collisions and harmonic states. They're forward rates alone, and an error of 10 kJ/mol changes one 8-fold at 300 °C. The shared entropies' error can be tenfold too, and isn't in the spread."}, "check_against_measurements": "On 36 measured main-group bond enthalpies (nearly all to H, halogens or alkyls, and none of them to Ga or In), ωB97M-V is off by a mean of 10 kJ/mol (3.1%), and passes the marks that were set beforehand. Those had too few cases like this molecule's fastest channel to check it. Against 5 measured rates of silanes' and aluminium alkyls' eliminations at high pressure, the rates were off by a mean factor of 18.1 in ωB97M-V, 19.8 in PBE0-D3(BJ) and 86.0 in r²SCAN-D4. As free-energy barriers, in ωB97M-V, 8 differences between them of over 0.2 eV (0.68 on average) were 29% off, and 100% had the right sign. So ωB97M-V missed our pass mark (tenfold, with differences under 50% off and 85% right in sign). No transition metal's rate was checked, nor the slowing at low pressure.", "searched": {"starts_of_the_molecule": 32, "channels_ranked_by_the_learned_potential": 7, "saddles_sought": 0, "saddles_that_it_found": 0}, "doubts": ["A molecule with a ring or a multiple bond often falls apart fastest by a shift of hydrogen, a retro-ene step or its ring's opening, which the total lacks.", "Some of these results are doubtful; see the notes after them."], "channels": [{"reaction": "CH2CNCCH → CH2CN + CHC", "how": "a covalent bond breaks", "products_less_the_molecule": {"enthalpy_at_298_K_kJ_per_mol": {"ωB97M-V": 369.6, "PBE0-D3(BJ)": 377.9, "r²SCAN-D4": 354.5, "ωB97M(2)": 357.8, "CCSD(T)": 338.4}, "agreement": "They agree on its sign, and span 39 kJ/mol, or 11% of ωB97M-V's.", "the_same_in_plane_waves": {"rev-vdW-DF2": 385.9, "r²SCAN+rVV10": 355.3, "optB88-vdW": 374.2, "RPBE": 353.4}, "PBE0-D3(BJ)_entropy_at_298_K_and_1_bar_J_per_mol_K": 160}, "ceiling_on_the_forward_rate_at_300_°C": {"log10_per_s_in_100_Pa_of_N2": {"ωB97M-V": -15.4, "PBE0-D3(BJ)": -16.2, "r²SCAN-D4": -14.1, "ωB97M(2)": -14.4, "CCSD(T)": -12.8}, "in_ωB97M-V": {"at_high_pressure": {"log10_per_s": -15.3, "Arrhenius_energy_kJ_per_mol": 368, "log10_of_the_prefactor_per_s": 18.2}, "log10_of_the_share_of_10_Pa_of_this_reactant_that_this_step_alone_would_split_at_equilibrium": -10.6}}}, {"reaction": "CH2CNCCH → CHCNC + CH2", "how": "a covalent bond breaks", "products_less_the_molecule": {"enthalpy_at_298_K_kJ_per_mol": {"ωB97M-V": 401.7, "PBE0-D3(BJ)": 415.5, "r²SCAN-D4": 400.2, "ωB97M(2)": 396.5, "CCSD(T)": 387.1}, "agreement": "They agree on its sign, and span 28 kJ/mol, or 7% of ωB97M-V's.", "the_same_in_plane_waves": {"rev-vdW-DF2": 424.6, "r²SCAN+rVV10": 401.4, "optB88-vdW": 414.0, "RPBE": 397.7}, "PBE0-D3(BJ)_entropy_at_298_K_and_1_bar_J_per_mol_K": 148}, "spin": "Reaching the products' lowest spins needs a change of spin, whose crossing wasn't calculated.", "ceiling_on_the_forward_rate_at_300_°C": {"log10_per_s_in_100_Pa_of_N2": {"ωB97M-V": -18.8, "PBE0-D3(BJ)": -20.0, "r²SCAN-D4": -18.6, "ωB97M(2)": -18.3, "CCSD(T)": -17.5}, "in_ωB97M-V": {"at_high_pressure": {"log10_per_s": -18.8, "Arrhenius_energy_kJ_per_mol": 401, "log10_of_the_prefactor_per_s": 17.8}, "log10_of_the_share_of_10_Pa_of_this_reactant_that_this_step_alone_would_split_at_equilibrium": -12.4}}}], "these_channels_together": {"conditions": "10 Pa of the vapour in 100 Pa of N2. In ωB97M-V at 300 °C the fastest is CH2CNCCH → CH2CN + CHC, which has only a ceiling. It's for single molecules, with no oligomer counted.", "fastest_of_them_at_300_°C": "the same in every method", "log10_of_the_ceiling_on_the_forward_rate_per_s": {"100 °C": {"ωB97M-V": -33.3, "PBE0-D3(BJ)": -34.5, "r²SCAN-D4": -31.2, "ωB97M(2)": -31.7, "CCSD(T)": -29.0}, "200 °C": {"ωB97M-V": -22.5, "PBE0-D3(BJ)": -23.4, "r²SCAN-D4": -20.8, "ωB97M(2)": -21.2, "CCSD(T)": -19.1}, "300 °C": {"ωB97M-V": -15.4, "PBE0-D3(BJ)": -16.2, "r²SCAN-D4": -14.1, "ωB97M(2)": -14.4, "CCSD(T)": -12.8}, "400 °C": {"ωB97M-V": -10.6, "PBE0-D3(BJ)": -11.2, "r²SCAN-D4": -9.6, "ωB97M(2)": -9.8, "CCSD(T)": -8.5}}, "spread_across_methods_in_powers_of_ten": {"100 °C": 5.5, "200 °C": 4.3, "300 °C": 3.4, "400 °C": 2.7}, "°C_at_which_the_ceiling_on_the_forward_rate_reaches_0.01_per_s": {"ωB97M-V": 735, "PBE0-D3(BJ)": 755, "r²SCAN-D4": 700, "ωB97M(2)": 710, "CCSD(T)": 660}, "°C_at_which_CH2CNCCH → CH2CN + CHC_alone_would_split_1%_of_10_Pa_of_its_reactant_at_equilibrium": {"ωB97M-V": "over 800", "PBE0-D3(BJ)": "over 800", "r²SCAN-D4": "over 800", "ωB97M(2)": "over 800", "CCSD(T)": "over 800"}}, "species": [{"species": "CH2CNCCH", "spin_in_ωB97M-V": "singlet", "in_PBE0-D3(BJ)": {"bond_lengths_Å": {"C–H": [1.06, 1.08], "C–C": [1.2, 1.3], "C–N": [1.22, 1.33]}, "dipole_moment_D": 1.26, "highest_filled_level_eV": -6.96, "orbital_gap_eV": 5.58, "zero_point_energy_kJ_per_mol": 140.1, "entropy_at_298_K_J_per_mol_K": 298, "atoms_Å": "C 0.000 0.000 0.000; H 0.800 0.492 0.496; C -0.921 -0.555 -0.535; N -1.861 -1.174 -1.239; C -2.984 -1.526 -0.915; C -4.193 -1.944 -0.688; H -4.361 -2.943 -0.307; H -5.037 -1.290 -0.857"}}, {"species": "CH2CN", "spin_in_ωB97M-V": "doublet", "in_PBE0-D3(BJ)": {"bond_lengths_Å": {"C–H": [1.08], "C–C": [1.38], "C–N": [1.17]}, "atoms_Å": "C 0.000 0.000 0.000; H 0.649 0.857 0.109; H -0.564 -0.137 -0.911; C -0.109 -0.915 1.022; N -0.201 -1.690 1.887"}}, {"species": "CHC", "spin_in_ωB97M-V": "doublet", "in_PBE0-D3(BJ)": {"bond_lengths_Å": {"C–C": [1.2], "C–H": [1.06]}, "atoms_Å": "C 0.000 0.000 0.000; C 0.025 -1.120 -0.431; H 0.048 -2.114 -0.813"}}, {"species": "CH2", "spin_in_ωB97M-V": "triplet", "other_low_spins'_electronic_energies_over_it_kJ_per_mol": {"broken-symmetry singlet": {"ωB97M-V": 35.9, "PBE0-D3(BJ)": 34.4, "r²SCAN-D4": 33.6, "ωB97M(2)": 41.3}}, "in_PBE0-D3(BJ)": {"bond_lengths_Å": {"C–H": [1.08]}, "atoms_Å": "C 0.000 0.000 0.000; H 0.621 0.797 0.376; H 0.183 -0.994 -0.375"}}, {"species": "CHCNC", "spin_in_ωB97M-V": "singlet", "in_PBE0-D3(BJ)": {"bond_lengths_Å": {"C–N": [1.18, 1.3], "C–C": [1.2], "C–H": [1.06]}, "atoms_Å": "C 0.000 0.000 0.000; N -0.099 -1.170 0.055; C -0.208 -2.467 0.115; C -0.308 -3.661 0.171; H -0.397 -4.719 0.221"}}], "relaxed_again_in_plane_waves": {"method": "From the same search, relaxed in rev-vdW-DF2 with the spin held, and with vibrations by finite differences. Its entropy is harmonic, at 1 bar, with softer modes raised to 50 cm⁻¹.", "species": [{"species": "CH2CNCCH", "in_rev-vdW-DF2": {"spin": "singlet", "entropy_at_298_K_J_per_mol_K": 302, "wavenumbers_cm⁻¹_(imaginary_as_negative)": "129 270 358 406 496 554 583 615 677 852 938 1256 1405 2072 2147 3065 3145 3395"}}]}, "notes_on_the_results": {"doubts": ["ωB97M-V's energy of CH2CNCCH → CH2CN + CHC is 31 kJ/mol above CCSD(T)'s 352 (both electronic), so the main value is unsure."]}, "run_times": ["search over shapes, conformers and spins, with the learned potential OrbMol-v2, 5 runs (3 to 8 atoms): 9 to 22 s each on 4 vCPUs (AMD EPYC, Intel Xeon).", "rev-vdW-DF2 relaxations and vibrations in plane waves, in the DFT code (8 atoms): 1,606 s on 8 vCPUs (Intel Xeon).", "single points in four functionals in plane waves, in the DFT code, 6 runs (3 to 8 atoms): 70 to 570 s each on 8 vCPUs (AMD EPYC, Intel Xeon).", "PBE0-D3(BJ) relaxations and vibrations, in the DFT code, 5 runs (3 to 8 atoms): 26 to 279 s each on 4 vCPUs (AMD EPYC, Intel Xeon).", "single points in four functionals, with PBE0's charges and bond orders, in the DFT code, 6 runs (3 to 8 atoms): 13 to 103 s each on 4 vCPUs (AMD EPYC, Intel Xeon).", "survey of the ways to fall apart, with the learned potential OrbMol-v2 (8 atoms): 29 s on 4 vCPUs (Intel Xeon).", "CCSD(T) in a triple-zeta basis, and MP2 in a quadruple-zeta one, in the DFT code (8 atoms): 73 s on 8 vCPUs (Intel Xeon).", "CCSD(T) in a triple-zeta basis, and MP2 in a quadruple-zeta one, in the DFT code, 4 runs (3 to 5 atoms): 7 to 29 s each on 4 vCPUs (AMD EPYC, Intel Xeon)."]}